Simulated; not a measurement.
{"formula": "Rh2Pt3Cu", "space_group": "P4/mmm", "property": "plasma frequency and Fermi velocity", "method": {"name": "r²SCAN", "program": "The DFT code and BoltzTraP2 26.3.1", "known_error": "In our tests on 28 metals, its plasma frequencies missed the measured ones by 13% in the median and were mostly too high, most of all in the magnets Fe and FeSn, at 1.7 and 2.6 times the measured."}, "notes": ["BoltzTraP2 interpolated the bands from 1467 irreducible k-points. The sums over the Fermi surface are at 300 K, without spin–orbit coupling. The plasma frequency is Drude's, unscreened. All electrons are taken to have one mean free path λ, which isn't calculated. Correlations that make electrons heavier are left out.", "These are the figures of the magnetic order that is given, and can change much with that order.", "The remaining notes are on the crystal's structure and ground state.", "The magnetic orders were compared without spin–orbit coupling, which is strong on Rh, and can change which is lowest.", "r²SCAN can give a metal moments that are too large, or that the real one lacks, and can choose the wrong order."], "structure": {"cell": {"a": 2.737, "c": 11.382}, "sites": [["Rh", "2g", 0, 0, 0.17], ["Pt", "1c", 0.5, 0.5, 0], ["Pt", "2h", 0.5, 0.5, 0.3405], ["Cu", "1b", 0, 0, 0.5]], "relaxed_in": "r²SCAN", "starting_structure": "a calculated one from the Alexandria database"}, "values": {"plasma_frequency_eV": 5.94, "rms_fermi_velocity_1e5_m_per_s": 4.29, "resistivity_times_mean_free_path_1e-16_ohm_m2": 6.8, "lowest_plasma_frequency_eV": 5.18, "highest_plasma_frequency_eV": 6.29, "resistivity_times_mean_free_path_along_best_axis_1e-16_ohm_m2": 5.85, "resistivity_times_mean_free_path_along_worst_axis_1e-16_ohm_m2": 10.1}, "ground_state": {"method": "r²SCAN", "program": "dft", "energy_above_hull_meV_per_atom": 28, "magnetic_order": "antiferromagnetic"}, "notes_on_the_results": {"notes": ["The plasma frequency is 6.29 eV in the ab plane and 5.18 along c, with a root mean square of 5.94. On their own k-mesh, these sums have 1.04 states per eV and atom at the Fermi level.", "The resistivity times λ is 5.85 × 10⁻¹⁶ Ω m² in the ab plane and 10.1 along c, with a harmonic mean of 6.80."]}, "run_times": {"this_property": ["r²SCAN single point with band energies (6 atoms, 972 k-points, bands at 98 k-points, spin-polarised): 44 s on 4 vCPUs (AMD EPYC).", "r²SCAN single point with band energies, 8 runs (6 atoms, 972 k-points, spin-polarised): from 22 s (bands at 225 k-points) to 38 s (bands at 588 k-points) on 16 vCPUs (AMD EPYC), summing to 4.1 min.", "BoltzTraP2, band interpolation and Boltzmann transport, 4 runs (6 atoms, 26 bands): from 12 s (98 irreducible k-points) to 37 s (1,467 irreducible k-points) on 4 vCPUs (Intel Xeon), summing to 88 s.", "Together these used 74 vCPU-minutes."]}}